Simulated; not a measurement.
{"formula": "TiV5Ga2", "space_group": "P-4m2", "property": "electric field gradients and quadrupole couplings", "method": {"name": "r²SCAN", "program": "dft", "known_error": "In our tests on 74 crystals, none a known magnet or with a U, 83 quadrupole couplings lay typically 10% from the measured ones, but small ones can be far off, and in four salts with nearly degenerate d orbitals Fe's Mössbauer splittings were mostly 1.6 to 3 times too large."}, "notes": ["The gradients are for atoms at rest. Vzz is the tensor's principal value of largest size. A coupling is the size of eQVzz/h, for the isotope's tabulated quadrupole moment Q (Stone, IAEA, INDC(NDS)-0833, 2021). A site's number counts its element's sites in the structure's order.", "The remaining notes are on the crystal's structure and ground state.", "r²SCAN can give a metal moments that are too large, or that the real one lacks, and can choose the wrong order."], "caution": "Some of these results are doubtful; see the notes after them.", "structure": {"cell": {"a": 4.861, "c": 4.882}, "sites": [["Ti", "1a", 0, 0, 0], ["V", "1d", 0, 0, 0.5], ["V", "4k", 0.2482, 0.5, 0.2535], ["Ga", "2g", 0, 0.5, 0.7478]], "relaxed_in": "r²SCAN", "starting_structure": "a calculated one from the Open Quantum Materials Database"}, "values": {"sites": {"Ti": {"Vzz_1e21_V_per_m2": -1.45, "asymmetry": 0.42, "isotope": "49Ti", "quadrupole_coupling_size_MHz": 8.63, "highest_NQR_line_MHz": 1.82}, "V1": {"Vzz_1e21_V_per_m2": 2.77, "asymmetry": 0.7, "isotope": "51V", "quadrupole_coupling_size_MHz": 3.48, "highest_NQR_line_MHz": 0.706}, "V2": {"Vzz_1e21_V_per_m2": 1.07, "asymmetry": 0.83, "isotope": "51V", "quadrupole_coupling_size_MHz": 1.35, "highest_NQR_line_MHz": 0.268}, "Ga": {"Vzz_1e21_V_per_m2": 0.95, "asymmetry": 0.91, "Vzz_axis": "at 84° to its shortest bond (to V)", "isotope": "69Ga", "quadrupole_coupling_size_MHz": 3.92, "highest_NQR_line_MHz": 2.21}}}, "ground_state": {"method": "r²SCAN", "program": "dft", "energy_above_hull_meV_per_atom": 44, "magnetic_order": "ferrimagnetic", "kind_of_order_is_decided_in_this_method": false}, "notes_on_the_results": {"notes": ["By Löwdin's projections, Ga's p orbital along the axis of Vzz holds 0.99 electrons, and the two across it 0.99 each on average. These counts move charge from anions to cations, so they compare only between sites with like neighbours, and to about 0.03 electron. In our tests an imbalance of under 0.2 electron followed the gradient poorly.", "At Ti, V1 and V2, a coarser mesh of k-points may change the gradient by up to a quarter, or by 0.04 × 10²¹ V/m² where it is small.", "The gradients are those of the magnetic state, whose order, uneven filling of the orbitals or slight distortion can give a site a gradient or an asymmetry that the structure's symmetry forbids. Where it makes a site's atoms differ, the largest is given. Vzz runs from −1.07 to +1.07 at V2. An NQR line leaves out the hyperfine field of that order, which would split it.", "Where the asymmetry is near 1, Vzz's sign and axis say little.", "The remaining notes are on the crystal's structure and ground state.", "The magnetic order is undecided, since most of the net moment is that of V spins, alone or in chains or layers, on which the other spins' couplings largely cancel, and no order was obtained that differs only in that these alternate.", "In its magnetic order, a distortion strains the crystal by up to 0.8% and shifts atoms by up to 0.05 Å, which is averaged out in the structure that is given."]}, "run_times": {"this_property": ["r²SCAN single point with electric field gradients, 2 runs (8 atoms, spin-polarised): 1.7 min (1,600 k-points) and 6.9 min (3,456 k-points) on 16 vCPUs.", "r²SCAN single point (8 atoms, 768 k-points, spin-polarised): 85 s on 16 vCPUs (Intel Xeon).", "Together these used 2.7 vCPU-hours."]}}